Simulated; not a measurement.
{"fragment": "Al(CH3CH(CH2)CH3)Cp", "formula": "AlC9H14", "abbreviations": {"CH3CH(CH2)CH3": "isobutyl, C4H9", "Cp": "cyclopentadienyl, C5H5"}, "face": "NiAl(100)", "about": "Part of a network of reactions for the thermal atomic layer deposition of NiAl on itself. The slab was cut from the crystal at rev-vdW-DF2's lattice (a = 2.881 Å), and is 8.6 Å thick, with its lowest 57% of atoms held and Al outermost. In rev-vdW-DF2 its surface energy is 26% above that of the lowest face that was tried, (110), at chemical potentials midway between those of the film's equilibria with its two neighbouring solids. In rev-vdW-DF2's tests of this slab with Cl, CO and an adatom, a finer k-mesh than the energies' moved an energy of adsorption by up to 0.02 eV (1.4%), a wider cell (where the site was the same) by 0.007 eV (0.4%), and more held layers by 0.03 eV (1.9%), where the percentages are of those energies' mean size.", "method": "Plane-wave PAW DFT. rev-vdW-DF2 made the structures and vibrations, from starts that learned potentials proposed, and r²SCAN+rVV10, optB88-vdW and RPBE are single points on those structures. optB88-vdW is close kin to rev-vdW-DF2, so their agreement shows little, and RPBE has no dispersion, so it binds large fragments too weakly. A star marks what is adsorbed. Each fragment is alone in its cell on a clean face, where a film that grows is crowded and rough. Energies are electronic, with no zero-point energy unless they say so. The slab is Al72Ni54, with its lowest 72 atoms held, in a cell of 1.49 nm² by 30 Å, with a dipole correction. Its k-mesh is 2×2 shifted for structures and 3×3 shifted for energies, which are extrapolated from a Gaussian smearing of 0.2 eV. Each energy had a search for lower electronic states. rev-vdW-DF2's also tested for a magnet, and the other methods have spin only where it found one. Free molecules and solids were relaxed in rev-vdW-DF2 too, in cells and meshes of their own, and each method has one cutoff for them and the slab. Atoms count as bonded within 1.22 times the sum of their covalent radii plus 0.1 Å, and hollows of different stacking aren't told apart. Wavenumbers are with the slab held still, so by the reduced mass the stretch of a bond to one of its atoms is too low, by up to about half where that atom is much the lighter.", "search": "The learned potential PET-MAD relaxed 112 starts, which were made by docking it at random sites. It then tried 96 changes to the lowest. Another learned potential relaxed 144 more starts. DFT relaxed 4 of the proposed structures.", "known_errors": ["Against 9 binding energies of H, O and small molecules on Ru, Rh and Ir, derived from measurements, the mean absolute error was 0.33 eV (29% of the mean size) in rev-vdW-DF2, 0.49 (43%) in r²SCAN+rVV10, 0.33 (29%) in optB88-vdW and 0.29 (25%) in RPBE. In rev-vdW-DF2, all of them were too strong. RPBE's error is mostly that of NH₃ and two alkanes, which it binds too weakly or not at all. In rev-vdW-DF2, 7 differences between them of over 0.2 eV (0.61 on average) were 25% off, and 100% had the right sign. So rev-vdW-DF2 missed our pass mark (0.2 eV and 25%, with differences under 50% off and 85% right in sign). Trends between faces are barely tested. No measured case had a halogen, a precursor or a large ligand, or was on Mo or a compound.", "In all 26 whole reactions that were checked against tabulated enthalpies (of metal halides, carbonyls and RuO₄), all four methods put the way from the gaseous precursor to the film too far uphill, by a mean 1.6 to 1.9 eV a molecule (47% to 57% of the mean size). Their spread doesn't show this error, and how it's shared among the steps is unknown.", "A random 75 early fragments were searched again, about three times as hard and from another seed. In rev-vdW-DF2 that found a state over 0.1 eV lower (3% of a mean formation energy) in 6 of them, by at most 0.8 eV. The larger ones among them had had about 50 to 65 starts on PET-MAD, where later ones have 112."], "first_starts_that_became_something_else_on_PET-MAD": {"Al(Cp)* + CH3CH(CH2)CH3*": 16, "Al(CH3CH(CH2)CH3)* + (Cp)*": 1}, "formation_energy_eV": {"reaction": "Al(solid) + 9 CH4(g) → Al(CH3CH(CH2)CH3)(Cp)* + 11 H2(g)", "rev-vdW-DF2": 5.99, "r²SCAN+rVV10": 7.07, "optB88-vdW": 5.71, "RPBE": 8.7, "range": "2.99 eV, 44% of their mean size (1.36 eV without RPBE)", "signs": "agree"}, "in_rev-vdW-DF2": {"bonded": "Al to 2 Al; C to 1 Al (×4)", "bonds_to_the_slab_Å": {"Al1–Al(s)": [2.71, 2.76], "C15–Al(s)": [2.05], "C17–Al(s)": [2.03], "C21–Al(s)": [2.03], "C23–Al(s)": [2.05]}, "own_bonds_Å": {"Al1–C2": 2.0, "C2–C5": 1.54, "C5–C7": 1.53, "C5–C11": 1.53, "C15–C17": 1.56, "Al1–C19": 2.03, "C17–C19": 1.54, "C19–C21": 1.54, "C15–C23": 1.56, "C21–C23": 1.56}, "bader_charge_e": -2.31, "bader_charges_e": {"Al1": 1.6, "C2": -0.66, "C5": 0.08, "C7": 0.02, "C11": 0.02, "C15": -0.61, "C17": -0.6, "C19": -0.62, "C21": -0.6, "C23": -0.61}, "work_function_eV": {"clean": 4.24, "with_it": 4.28}, "largest_move_of_a_slab_atom_Å": 0.13, "poses_and_their_eV_above_it_on_the_structures_mesh": [["Al to 2 Al; C to 1 Al (×4)", 0.0], ["Al to 2 Al; C to 1 Al (×4)", 0.05]], "structure_Å": "Al1 0.00 0.00 2.31; C2 -0.94 1.02 3.75; H3 -1.90 0.49 3.92; H4 -0.37 0.93 4.70; C5 -1.22 2.51 3.46; H6 -1.48 2.61 2.38; C7 0.03 3.36 3.70; H8 0.89 2.99 3.10; H9 -0.14 4.41 3.42; H10 0.32 3.32 4.76; C11 -2.41 3.05 4.25; H12 -3.32 2.48 4.03; H13 -2.61 4.11 4.00; H14 -2.22 2.99 5.33; C15 2.40 -3.61 1.90; H16 2.53 -4.29 2.76; C17 1.05 -2.83 1.98; H18 0.28 -3.40 2.52; C19 1.37 -1.47 2.61; H20 1.49 -1.59 3.71; C21 2.74 -1.15 1.97; H22 3.31 -0.38 2.51; C23 3.51 -2.51 1.90; H24 4.18 -2.64 2.76; Al(s) -1.55 -0.55 0.09; Al(s) 0.48 1.43 0.06; Al(s) 2.49 -4.62 0.12; Al(s) 0.46 -2.60 0.05; Al(s) 2.50 -0.56 0.04; Al(s) 4.52 -2.59 0.12"}, "doubts": ["Some of these results are doubtful; see the notes after them."], "notes_on_the_results": {"doubts": ["It has a ring that lies on the slab, and holds its Al by only one carbon, so it's well on the way to splitting.", "In DFT 1 of its 4 starts didn't stay whole, and the lowest of those became Al(CH3CH(CH2)CH3)* + (Cp)*, so this minimum may be a high and short-lived one, whose energy is no guide to how strongly the face binds it."]}, "run_times": ["a search for a fragment's poses with the learned potential PET-MAD (150 atoms): 1,118 s on 16 vCPUs (Intel Xeon).", "relaxations with a learned potential, and not DFT (150 atoms): 42 s on one shared H100.", "rev-vdW-DF2 relaxation of a slab, 5 runs (126 to 150 atoms): 69 to 1,442 s each on 16 vCPUs (AMD EPYC, Intel Xeon).", "rev-vdW-DF2 single point on a slab, with a search for lower electronic states, 2 runs (126 atoms): 56 to 1,028 s each on 16 vCPUs (Intel Xeon).", "r²SCAN+rVV10 single point on a slab, with a search for lower electronic states, 2 runs (126 to 150 atoms): 351 to 1,142 s each on 16 vCPUs (AMD EPYC, Intel Xeon).", "optB88-vdW single point on a slab, with a search for lower electronic states, 2 runs (126 to 150 atoms): 281 to 435 s each on 16 vCPUs (Intel Xeon).", "RPBE single point on a slab, with a search for lower electronic states, 2 runs (126 to 150 atoms): 76 to 81 s each on 16 vCPUs (AMD EPYC).", "a run of the DFT code that needed more memory (150 atoms): 1,403 s on 16 vCPUs (Intel Xeon).", "rev-vdW-DF2 single point on a slab, with a search for lower electronic states (150 atoms): 330 s on 32 vCPUs (AMD EPYC).", "rev-vdW-DF2 force constants of an adsorbate by finite differences in the DFT code, 4 runs (150 atoms): 1,022 to 2,037 s each on 16 vCPUs (AMD EPYC, Intel Xeon)."]}